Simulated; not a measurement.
{"formula": "FeS2", "space_group": "Pa-3", "property": "surface energy and band edges", "of": {"face": "(1 1 0)", "termination": "S, with Fe2S2 at 1.03 Å beneath it as cut"}, "method": {"name": "r²SCAN on a slab, with HSE06 for the band edges that are marked so", "program": "dft", "known_error": "In our tests on ten faces, ionisation energies were on average 0.4 eV off in HSE06 and 0.8 in r²SCAN, and up to 1.1 and 1.7 too low (MgO), and seven faces' affinities 0.3 and 0.4 eV off on average, and up to 0.9 and 1.2; the surface energy is untested."}, "notes": ["The slab has no spin, so any moment that Fe would take up at the face is left out.", "The band edges given are the crystal's own.", "Broken S–S bonds may be left dangling, and a face that rebonds can have a far lower energy and other band edges.", "The surface stress is rough: in our test on one face of a metal, it went from 0.8 to 1.9 N/m with the mesh and the thickness.", "The cut isn't flat, but goes round some atoms.", "The cut breaks 14.5 Fe–S (2.26 Å) and 4.8 S–S (2.15 Å) bonds per nm², for the two new faces together.", "The slab is bare and stoichiometric. A learned potential (PET-OMat) chose its cut and starting positions, from which r²SCAN relaxed it, with its middle held. A reconstruction may have been missed.", "The remaining notes are on the crystal's structure and ground state.", "A real form can lie above another if it is made at high pressure or temperature. DFT can also misrank two forms, as r²SCAN puts rutile above anatase, and hcp Co above bcc."], "caution": "Some of these results are doubtful; see the notes after them.", "structure": {"cell": {"a": 5.403}, "sites": [["Fe", "4a", 0, 0, 0], ["S", "8c", 0.385, 0.385, 0.385]], "relaxed_in": "r²SCAN", "starting_structure": "a measured one from the Crystallography Open Database", "slab": {"atoms": 60, "thickness_A": 19.1, "surface_cell": {"a": 5.4, "b": 7.64, "gamma": 90.0}}}, "values": {"surface_energy_J_per_m2": 1.62, "ionisation_energy_eV": 5.67, "electron_affinity_eV": 4.76, "ionisation_energy_hse06_eV": 6.39, "electron_affinity_hse06_eV": 4.16, "work_function_eV": 5.24, "gap_at_face_eV": 0.0, "tensile_surface_stress_averaged_over_directions_N_per_m": 0.1, "outer_atoms_move_out_from_slab_middle_A": {"S": -0.12}}, "ground_state": {"method": "r²SCAN", "program": "dft", "energy_above_hull_meV_per_atom": 11, "magnetic_order": "none"}, "notes_on_the_results": {"notes": ["The face has states of its own at the Fermi level. Moments or a larger reconstruction could open a gap and lower the energy.", "The band edges in HSE06 rest on its gap for the crystal, of 2.23 eV. If this gap lies between the filled and the empty d levels of Fe, HSE06 may overstate it, since in pyrite it sets such levels over 1 eV farther apart than GW does (Zhang and Jiang, 2021, Front. Chem. 9, 747972).", "HSE06 was run on a mesh that is coarse for a slab with no gap, so its band edges are less sure.", "The remaining notes are on the crystal's structure and ground state.", "The crystal lies 11 meV per atom above another structure of this formula, a measured one (COD 9013067) in space group Pnnm.", "At its size, the gap in r²SCAN is typically 20 to 40% too narrow, by our tests, and can be under half the real one."]}, "run_times": {"this_property": ["The learned potential PET-OMat, first guess at the structure, which DFT may not use (12 atoms): 8 s on 4 vCPUs (AMD EPYC).", "The learned potential PET-OMat, screening and relaxations of candidate slabs, 3 runs (at most 128 atoms): from 71 s (1 face) to 5.3 min (8 faces) on 16 vCPUs (AMD EPYC), summing to 8.0 min.", "r²SCAN relaxation in a fixed cell, 8 runs (cell with vacuum): from 16 s (24 atoms, 25 k-points, 5 steps) to 90 s (60 atoms, 35 k-points, 4 steps) on 16 vCPUs (Intel Xeon), summing to 5.5 min.", "r²SCAN single point, 6 runs: from 14 s (24 atoms, 9 k-points, cell with vacuum) to 1.9 min (12 atoms, 1,344 k-points) on 4 vCPUs (Intel Xeon), summing to 4.0 min.", "r²SCAN single point, 6 runs: from 24 s (12 atoms, 1,360 k-points) to 2.4 min (60 atoms, 80 k-points, cell with vacuum) on 16 vCPUs (Intel Xeon), summing to 5.6 min.", "r²SCAN single point with band energies, 2 runs (cell with vacuum): 41 s (36 atoms, 36 k-points, bands at 28 k-points) and 3.5 min (60 atoms, 80 k-points, bands at 22 k-points) on 16 vCPUs (Intel Xeon).", "r²SCAN single point with band energies, 2 runs (12 atoms, bands at 1 k-point): 8 s (5×5×5 k-mesh) and 9 s (108 k-points) on 4 vCPUs (Intel Xeon).", "HSE06 single point with band energies (12 atoms, 5×5×5 k-mesh, bands at 1 k-point): 20 s on 16 vCPUs (AMD EPYC).", "HSE06 single point, 3 runs (cell with vacuum): from 35 s (24 atoms, 9 k-points) to 3.3 min (48 atoms, 9 k-points) on 16 vCPUs (Intel Xeon), summing to 6.8 min.", "Together these used 8.4 vCPU-hours.", "These runs were for 3 cuts of its faces together."]}}